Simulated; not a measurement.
{"material": "amorphous Al₀.₅B₀.₅O₀.₉₁N₀.₃₉ on GaN", "family": "amorphous insulators on GaN and silicon carbide", "design": {"channel": "GaN", "host": "Al", "guest": "B", "share": 0.5, "nitrogen": 0.3}, "what": "one periodic stack of amorphous Al₀.₅B₀.₅O₀.₉₁N₀.₃₉ and GaN(0001), with two interfaces", "formula": "Al31Ga120B31H18N146O63", "method": "Quenched from the melt with the learned potential PET-MAD, and partly relaxed in r²SCAN with the channel's inner planes held. The barriers use this stack's line-up, HSE06 edges for the channel, and dielectric-dependent PBE0 edges for the vibrating glass. The channel is two mirrored halves, whose backs are capped with hydrogen and face each other across a gap.", "check_against_measurements": {"summary": "Barriers for holes were compared with 18 photoemission values from three groups, mostly of simple oxides on GaN. A change of insulator within one group's values was 0.63 eV off, against 1.03 eV for predicting no change, but among the metal oxides alone it was hardly better than predicting no change. Barriers for electrons failed the same check (1.6 eV off, no better than no change), and oxynitrides, the interface's own dipole and the other properties are unchecked.", "properties": {"barrier for holes": {"bar": "missed, with an error in a change of 0.63 eV, where 0.5 was allowed and predicting no change gives 1.03", "least_change_taken_as_resolved": "0.65 eV"}}, "failed": {"barrier for electrons": "an error in a change of 1.63 eV, against a bar of 0.50 and 1.60 for predicting no change"}}, "known_limit": "Against 12 measured cases on GaN and SiC, ten of this method's conduction edges were within about 0.8 eV, as often high as low. MgO's was about 3 eV too low, and that of an oxide of Al and Ti 1.5 eV too high. So a change in the barrier for electrons between insulators was no better than predicting none.", "caveats": ["By our own rule, a cell is partly crystallised if its cations' strongest Bragg peak is over half a perfect crystal's. Glassy ones have 0.15 to 0.4 of it, and some lie between.", "The hybrid's gaps of these glasses can miss those of real films by about 2 eV either way. Silica's is 9.9 eV against a measured 8.9 (Afanas'ev and Stesmans, 2000), and MgO's barriers on GaN are 2.3 eV for holes and 0.1 for electrons, against a measured 1.2 and 2.8 (Supardan and colleagues, 2019)."], "against_photoemission": "This very pair wasn't compared. In the check's Al₂O₃ on GaN, the insulator's conduction edge over the channel's valence edge is 0.13 eV above the median of 3 series of measurements (whose values span 0.8 eV), and the barrier for holes is within 0.1 eV of the median of 2 series of measurements (whose values span 0.8 eV). In the check's Al₀.₆₄Ti₀.₃₆O₁.₆₈ on GaN, the insulator's conduction edge over the channel's valence edge is 1.55 eV above one group's measured value, and the barrier for holes is 0.66 eV above one group's measured value. Nitrogen moves the valence edge, and this design may miss by another amount.", "quench_ps": 14.1, "partly_crystallised": false, "strongest_bragg_peak_of_the_cations": 0.196, "barriers_ev": {"electrons": 3.115, "holes": 0.518}, "r2scan_gap_at_one_k_point_ev": 0.514, "largest_force_left_ev_angstrom": 0.076, "structure_from_learned_potential": {"lattice_angstrom": [[9.567, 5.524, 0.0], [-9.567, 5.524, 0.0], [0.0, 0.0, 48.132]], "sites_fractional": [["Ga", 0.9898, 0.4957, 0.5758], ["Ga", 0.1587, 0.8344, 0.5791], ["Ga", 0.999, 0.9949, 0.5807], ["Ga", 0.1606, 0.3329, 0.5841], ["Ga", 0.3206, 0.6684, 0.5861], ["Ga", 0.3297, 0.1613, 0.5837], ["Ga", 0.4801, 0.4915, 0.5859], ["Ga", 0.6587, 0.8248, 0.5818], ["Ga", 0.4995, 0.003, 0.5823], ["Ga", 0.6722, 0.3331, 0.583], ["Ga", 0.8088, 0.6498, 0.583], ["Ga", 0.8346, 0.1659, 0.5834], ["N", 0.1568, 0.6645, 0.5689], ["N", 0.3294, 0.9954, 0.5686], ["N", 0.1633, 0.1654, 0.5701], ["N", 0.32, 0.5016, 0.5696], ["N", 0.4931, 0.8308, 0.5712], ["N", 0.4984, 0.3312, 0.5719], ["N", 0.6481, 0.6564, 0.5689], ["N", 0.8299, 0.9955, 0.5704], ["N", 0.6695, 0.1655, 0.5687], ["N", 0.828, 0.4993, 0.5671], ["N", 0.9847, 0.8226, 0.5691], ["N", 0.9956, 0.3314, 0.569], ["Ga", 0.1677, 0.667, 0.528], ["Ga", 0.334, 0.0006, 0.5284], ["Ga", 0.1672, 0.1673, 0.5291], ["Ga", 0.3323, 0.501, 0.5296], ["Ga", 0.4986, 0.8326, 0.5297], ["Ga", 0.5002, 0.3341, 0.5302], ["Ga", 0.6635, 0.6647, 0.5289], ["Ga", 0.8324, 0.9993, 0.529], ["Ga", 0.6675, 0.167, 0.5288], ["Ga", 0.8313, 0.5001, 0.5273], ["Ga", 0.997, 0.8313, 0.5284], ["Ga", 0.0, 0.3315, 0.5281], ["N", 0.0, 0.5, 0.5157], ["N", 0.1667, 0.8333, 0.5157], ["N", 0.0, 0.0, 0.5157], ["N", 0.1667, 0.3333, 0.5157], ["N", 0.3333, 0.6667, 0.5157], ["N", 0.3333, 0.1667, 0.5157], ["N", 0.5, 0.5, 0.5157], ["N", 0.6667, 0.8333, 0.5157], ["N", 0.5, 0.0, 0.5157], ["N", 0.6667, 0.3333, 0.5157], ["N", 0.8333, 0.6667, 0.5157], ["N", 0.8333, 0.1667, 0.5157], ["Ga", 0.0, 0.5, 0.475], ["Ga", 0.1667, 0.8333, 0.475], ["Ga", 0.0, 0.0, 0.475], ["Ga", 0.1667, 0.3333, 0.475], ["Ga", 0.3333, 0.6667, 0.475], ["Ga", 0.3333, 0.1667, 0.475], ["Ga", 0.5, 0.5, 0.475], ["Ga", 0.6667, 0.8333, 0.475], ["Ga", 0.5, 0.0, 0.475], ["Ga", 0.6667, 0.3333, 0.475], ["Ga", 0.8333, 0.6667, 0.475], ["Ga", 0.8333, 0.1667, 0.475], ["N", 0.1667, 0.6667, 0.4617], ["N", 0.3333, 1.0, 0.4617], ["N", 0.1667, 0.1667, 0.4617], ["N", 0.3333, 0.5, 0.4617], ["N", 0.5, 0.8333, 0.4617], ["N", 0.5, 0.3333, 0.4617], ["N", 0.6667, 0.6667, 0.4617], ["N", 0.8333, 1.0, 0.4617], ["N", 0.6667, 0.1667, 0.4617], ["N", 0.8333, 0.5, 0.4617], ["N", 0.0, 0.8333, 0.4617], ["N", 1.0, 0.3333, 0.4617], ["Ga", 0.1667, 0.6667, 0.4211], ["Ga", 0.3333, 1.0, 0.4211], ["Ga", 0.1667, 0.1667, 0.4211], ["Ga", 0.3333, 0.5, 0.4211], ["Ga", 0.5, 0.8333, 0.4211], ["Ga", 0.5, 0.3333, 0.4211], ["Ga", 0.6667, 0.6667, 0.4211], ["Ga", 0.8333, 1.0, 0.4211], ["Ga", 0.6667, 0.1667, 0.4211], ["Ga", 0.8333, 0.5, 0.4211], ["Ga", 0.0, 0.8333, 0.4211], ["Ga", 1.0, 0.3333, 0.4211], ["N", 0.0, 0.5, 0.4078], ["N", 0.1667, 0.8333, 0.4078], ["N", 0.0, 0.0, 0.4078], ["N", 0.1667, 0.3333, 0.4078], ["N", 0.3333, 0.6667, 0.4078], ["N", 0.3333, 0.1667, 0.4078], ["N", 0.5, 0.5, 0.4078], ["N", 0.6667, 0.8333, 0.4078], ["N", 0.5, 0.0, 0.4078], ["N", 0.6667, 0.3333, 0.4078], ["N", 0.8333, 0.6667, 0.4078], ["N", 0.8333, 0.1667, 0.4078], ["Ga", 0.0, 0.5, 0.3671], ["Ga", 0.1667, 0.8333, 0.3671], ["Ga", 0.0, 0.0, 0.3671], ["Ga", 0.1667, 0.3333, 0.3671], ["Ga", 0.3333, 0.6667, 0.3671], ["Ga", 0.3333, 0.1667, 0.3671], ["Ga", 0.5, 0.5, 0.3671], ["Ga", 0.6667, 0.8333, 0.3671], ["Ga", 0.5, 0.0, 0.3671], ["Ga", 0.6667, 0.3333, 0.3671], ["Ga", 0.8333, 0.6667, 0.3671], ["Ga", 0.8333, 0.1667, 0.3671], ["N", 0.1667, 0.6667, 0.3538], ["N", 0.3333, 1.0, 0.3538], ["N", 0.1667, 0.1667, 0.3538], ["N", 0.3333, 0.5, 0.3538], ["N", 0.5, 0.8333, 0.3538], ["N", 0.5, 0.3333, 0.3538], ["N", 0.6667, 0.6667, 0.3538], ["N", 0.8333, 1.0, 0.3538], ["N", 0.6667, 0.1667, 0.3538], ["N", 0.8333, 0.5, 0.3538], ["N", 0.0, 0.8333, 0.3538], ["N", 1.0, 0.3333, 0.3538], ["H", 0.3333, 1.0, 0.3326], ["H", 0.1667, 0.1667, 0.3326], ["H", 0.3333, 0.5, 0.3326], ["H", 0.5, 0.8333, 0.3326], ["H", 0.6667, 0.6667, 0.3326], ["H", 0.6667, 0.1667, 0.3326], ["H", 0.8333, 0.5, 0.3326], ["H", 0.0, 0.8333, 0.3326], ["H", 1.0, 0.3333, 0.3326], ["Ga", 0.0151, 0.5085, 0.0039], ["Ga", 0.1741, 0.8368, 0.9978], ["Ga", 0.0055, 0.0018, 0.9976], ["Ga", 0.1723, 0.3313, 0.0023], ["Ga", 0.3448, 0.6714, 0.0039], ["Ga", 0.3408, 0.1687, 0.0014], ["Ga", 0.5156, 0.5068, 0.9981], ["Ga", 0.6771, 0.8424, 0.9999], ["Ga", 0.5019, 0.0104, 0.9992], ["Ga", 0.6723, 0.3369, 0.0006], ["Ga", 0.8402, 0.6742, 0.0009], ["Ga", 0.8401, 0.1783, 0.0008], ["N", 0.1782, 0.6754, 0.0153], ["N", 0.3346, 0.9998, 0.014], ["N", 0.1721, 0.1652, 0.0137], ["N", 0.344, 0.5016, 0.012], ["N", 0.5104, 0.8436, 0.0127], ["N", 0.5078, 0.3394, 0.0132], ["N", 0.6737, 0.6754, 0.0134], ["N", 0.8406, 0.0099, 0.0121], ["N", 0.671, 0.1704, 0.0135], ["N", 0.8428, 0.5063, 0.0126], ["N", 0.0081, 0.8367, 0.0125], ["N", 0.0077, 0.3383, 0.0149], ["Ga", 0.1681, 0.6692, 0.0551], ["Ga", 0.3329, 0.999, 0.0541], ["Ga", 0.1669, 0.1651, 0.054], ["Ga", 0.3352, 0.4997, 0.0539], ["Ga", 0.5026, 0.8363, 0.054], ["Ga", 0.5008, 0.3342, 0.0539], ["Ga", 0.6671, 0.6677, 0.054], ["Ga", 0.8348, 0.0014, 0.0534], ["Ga", 0.6668, 0.1666, 0.0541], ["Ga", 0.8341, 0.501, 0.0541], ["Ga", 0.0021, 0.8345, 0.0534], ["Ga", 0.0006, 0.3333, 0.0551], ["N", 0.0, 0.5, 0.0673], ["N", 0.1667, 0.8333, 0.0673], ["N", 0.0, 0.0, 0.0673], ["N", 0.1667, 0.3333, 0.0673], ["N", 0.3333, 0.6667, 0.0673], ["N", 0.3333, 0.1667, 0.0673], ["N", 0.5, 0.5, 0.0673], ["N", 0.6667, 0.8333, 0.0673], ["N", 0.5, 0.0, 0.0673], ["N", 0.6667, 0.3333, 0.0673], ["N", 0.8333, 0.6667, 0.0673], ["N", 0.8333, 0.1667, 0.0673], ["Ga", 0.0, 0.5, 0.1079], ["Ga", 0.1667, 0.8333, 0.1079], ["Ga", 0.0, 0.0, 0.1079], ["Ga", 0.1667, 0.3333, 0.1079], ["Ga", 0.3333, 0.6667, 0.1079], ["Ga", 0.3333, 0.1667, 0.1079], ["Ga", 0.5, 0.5, 0.1079], ["Ga", 0.6667, 0.8333, 0.1079], ["Ga", 0.5, 0.0, 0.1079], ["Ga", 0.6667, 0.3333, 0.1079], ["Ga", 0.8333, 0.6667, 0.1079], ["Ga", 0.8333, 0.1667, 0.1079], ["N", 0.1667, 0.6667, 0.1212], ["N", 0.3333, 1.0, 0.1212], ["N", 0.1667, 0.1667, 0.1212], ["N", 0.3333, 0.5, 0.1212], ["N", 0.5, 0.8333, 0.1212], ["N", 0.5, 0.3333, 0.1212], ["N", 0.6667, 0.6667, 0.1212], ["N", 0.8333, 1.0, 0.1212], ["N", 0.6667, 0.1667, 0.1212], ["N", 0.8333, 0.5, 0.1212], ["N", 0.0, 0.8333, 0.1212], ["N", 1.0, 0.3333, 0.1212], ["Ga", 0.1667, 0.6667, 0.1619], ["Ga", 0.3333, 1.0, 0.1619], ["Ga", 0.1667, 0.1667, 0.1619], ["Ga", 0.3333, 0.5, 0.1619], ["Ga", 0.5, 0.8333, 0.1619], ["Ga", 0.5, 0.3333, 0.1619], ["Ga", 0.6667, 0.6667, 0.1619], ["Ga", 0.8333, 1.0, 0.1619], ["Ga", 0.6667, 0.1667, 0.1619], ["Ga", 0.8333, 0.5, 0.1619], ["Ga", 0.0, 0.8333, 0.1619], ["Ga", 1.0, 0.3333, 0.1619], ["N", 0.0, 0.5, 0.1752], ["N", 0.1667, 0.8333, 0.1752], ["N", 0.0, 0.0, 0.1752], ["N", 0.1667, 0.3333, 0.1752], ["N", 0.3333, 0.6667, 0.1752], ["N", 0.3333, 0.1667, 0.1752], ["N", 0.5, 0.5, 0.1752], ["N", 0.6667, 0.8333, 0.1752], ["N", 0.5, 0.0, 0.1752], ["N", 0.6667, 0.3333, 0.1752], ["N", 0.8333, 0.6667, 0.1752], ["N", 0.8333, 0.1667, 0.1752], ["Ga", 0.0, 0.5, 0.2158], ["Ga", 0.1667, 0.8333, 0.2158], ["Ga", 0.0, 0.0, 0.2158], ["Ga", 0.1667, 0.3333, 0.2158], ["Ga", 0.3333, 0.6667, 0.2158], ["Ga", 0.3333, 0.1667, 0.2158], ["Ga", 0.5, 0.5, 0.2158], ["Ga", 0.6667, 0.8333, 0.2158], ["Ga", 0.5, 0.0, 0.2158], ["Ga", 0.6667, 0.3333, 0.2158], ["Ga", 0.8333, 0.6667, 0.2158], ["Ga", 0.8333, 0.1667, 0.2158], ["N", 0.1667, 0.6667, 0.2291], ["N", 0.3333, 1.0, 0.2291], ["N", 0.1667, 0.1667, 0.2291], ["N", 0.3333, 0.5, 0.2291], ["N", 0.5, 0.8333, 0.2291], ["N", 0.5, 0.3333, 0.2291], ["N", 0.6667, 0.6667, 0.2291], ["N", 0.8333, 1.0, 0.2291], ["N", 0.6667, 0.1667, 0.2291], ["N", 0.8333, 0.5, 0.2291], ["N", 0.0, 0.8333, 0.2291], ["N", 1.0, 0.3333, 0.2291], ["H", 0.3333, 1.0, 0.2503], ["H", 0.1667, 0.1667, 0.2503], ["H", 0.3333, 0.5, 0.2503], ["H", 0.5, 0.8333, 0.2503], ["H", 0.6667, 0.6667, 0.2503], ["H", 0.6667, 0.1667, 0.2503], ["H", 0.8333, 0.5, 0.2503], ["H", 0.0, 0.8333, 0.2503], ["H", 1.0, 0.3333, 0.2503], ["B", 0.2869, 0.1474, 0.9148], ["Al", 0.0272, 0.8294, 0.7825], ["O", 0.9988, 0.9305, 0.7583], ["O", 0.808, 0.967, 0.6687], ["O", 0.5773, 0.3808, 0.7882], ["N", 0.7977, 0.321, 0.7145], ["N", 0.557, 0.0293, 0.8611], ["B", 0.9746, 0.2463, 0.8968], ["O", 0.1456, 0.874, 0.7009], ["N", 0.8986, 0.6482, 0.7736], ["B", 0.7935, 0.3606, 0.8258], ["Al", 0.7719, 0.4833, 0.7915], ["B", 0.4057, 0.0784, 0.9501], ["B", 0.3822, 0.7962, 0.6437], ["B", 0.2834, 0.3718, 0.6353], ["O", 0.1371, 0.2971, 0.9649], ["Al", 0.5264, 0.3479, 0.7518], ["B", 0.3647, 0.7243, 0.8161], ["Al", 0.9994, 0.8982, 0.69], ["O", 0.3906, 0.002, 0.7091], ["O", 0.7287, 0.1343, 0.7511], ["O", 0.9042, 0.4316, 0.9324], ["N", 0.7678, 0.9158, 0.7602], ["B", 0.6921, 0.5697, 0.9482], ["Al", 0.8319, 0.95, 0.8861], ["B", 0.8668, 0.3678, 0.8704], ["O", 0.9145, 0.6431, 0.7201], ["B", 0.6161, 0.1732, 0.8538], ["O", 0.3431, 0.0509, 0.9216], ["O", 0.575, 0.2127, 0.7409], ["O", 0.5662, 0.5211, 0.9608], ["B", 0.2061, 0.6752, 0.9618], ["O", 0.345, 0.7003, 0.9633], ["B", 0.9356, 0.6406, 0.6583], ["O", 0.1475, 0.0781, 0.9146], ["B", 0.2243, 0.1671, 0.6711], ["Al", 0.4983, 0.2326, 0.8103], ["O", 0.9706, 0.948, 0.869], ["B", 0.8916, 0.9339, 0.7471], ["O", 0.3647, 0.1585, 0.9639], ["B", 0.7113, 0.9917, 0.6806], ["B", 0.7055, 0.228, 0.7345], ["O", 0.3049, 0.1145, 0.6197], ["B", 0.3987, 0.7124, 0.9061], ["O", 0.766, 0.8167, 0.8064], ["N", 0.4107, 0.4852, 0.6228], ["B", 0.0484, 0.5076, 0.6647], ["O", 0.351, 0.1515, 0.7603], ["O", 0.4671, 0.7497, 0.652], ["O", 0.6669, 0.0795, 0.6666], ["Al", 0.7001, 0.1444, 0.7884], ["O", 0.4316, 0.4274, 0.7434], ["B", 0.8488, 0.6039, 0.7472], ["B", 0.8121, 0.3428, 0.9524], ["B", 0.011, 0.8517, 0.6334], ["N", 0.0731, 0.5339, 0.6929], ["Al", 0.8838, 0.5644, 0.9116], ["B", 0.0034, 0.1039, 0.7033], ["O", 0.7611, 0.3542, 0.6177], ["Al", 0.282, 0.396, 0.9086], ["O", 0.5356, 0.065, 0.6187], ["N", 0.7701, 0.2701, 0.8504], ["N", 0.0427, 0.6134, 0.6461], ["O", 0.7307, 0.5768, 0.6167], ["Al", 0.0416, 0.3729, 0.9468], ["Al", 0.83, 0.9762, 0.6331], ["O", 0.3161, 0.7822, 0.9014], ["O", 0.1066, 0.819, 0.6193], ["O", 0.8682, 0.2597, 0.9629], ["O", 0.7223, 0.5438, 0.9228], ["O", 0.584, 0.4119, 0.6989], ["O", 0.3016, 0.09, 0.6741], ["O", 0.0192, 0.8892, 0.8176], ["N", 0.0927, 0.2972, 0.9166], ["O", 0.1955, 0.7083, 0.7421], ["Al", 0.2066, 0.8461, 0.9223], ["N", 0.017, 0.7697, 0.9122], ["Al", 0.9615, 0.3459, 0.7017], ["O", 0.6942, 0.987, 0.804], ["O", 0.9902, 0.3599, 0.6577], ["O", 0.5218, 0.1006, 0.7921], ["O", 0.8181, 0.6822, 0.9619], ["O", 0.9759, 0.946, 0.6216], ["Al", 0.0952, 0.6844, 0.7146], ["O", 0.3057, 0.1451, 0.8099], ["O", 0.6474, 0.8496, 0.9596], ["O", 0.8215, 0.5229, 0.6694], ["Al", 0.2012, 0.96, 0.8245], ["N", 0.6257, 0.932, 0.7041], ["O", 0.4754, 0.5544, 0.7009], ["O", 0.3841, 0.9104, 0.659], ["N", 0.8645, 0.163, 0.6238], ["O", 0.7785, 0.8399, 0.9183], ["O", 0.6817, 0.8166, 0.6207], ["B", 0.2798, 0.0769, 0.7836], ["O", 0.533, 0.2257, 0.8447], ["Al", 0.4338, 0.0406, 0.7585], ["O", 0.6047, 0.5571, 0.6619], ["N", 0.7937, 0.3235, 0.7976], ["B", 0.7465, 0.9025, 0.7902], ["Al", 0.646, 0.9487, 0.7405], ["B", 0.6568, 0.8223, 0.9306], ["Al", 0.6958, 0.1906, 0.6363], ["Al", 0.4918, 0.8624, 0.9496], ["O", 0.1084, 0.5326, 0.9666], ["O", 0.717, 0.487, 0.7429], ["Al", 0.5044, 0.9726, 0.6879], ["N", 0.8046, 0.4972, 0.8286], ["O", 0.4148, 0.6338, 0.7407], ["N", 0.2125, 0.8963, 0.859], ["N", 0.5351, 0.8041, 0.9168], ["O", 0.8735, 0.7036, 0.8576], ["B", 0.2776, 0.9878, 0.6954], ["O", 0.9173, 0.963, 0.7163], ["Al", 0.612, 0.9249, 0.8406], ["O", 0.5764, 0.2577, 0.6519], ["N", 0.9529, 0.7803, 0.6589], ["N", 0.4819, 0.0132, 0.9595], ["B", 0.003, 0.2812, 0.6345], ["Al", 0.9252, 0.8303, 0.9385], ["B", 0.5494, 0.5034, 0.6881], ["Al", 0.6801, 0.4456, 0.6427], ["N", 0.1767, 0.7849, 0.9591], ["B", 0.1479, 0.7185, 0.6294], ["N", 0.2244, 0.9293, 0.7855], ["N", 0.878, 0.5008, 0.8768], ["O", 0.3586, 0.2898, 0.9106], ["N", 0.0908, 0.0886, 0.6835], ["N", 0.1402, 0.3242, 0.6239], ["Al", 0.5448, 0.6504, 0.6403], ["O", 0.8736, 0.1109, 0.8987], ["O", 0.3422, 0.5709, 0.9032], ["Al", 0.0387, 0.8341, 0.875], ["O", 0.7027, 0.3457, 0.9628], ["Al", 0.7583, 0.4605, 0.7061], ["O", 0.476, 0.903, 0.7541], ["Al", 0.8614, 0.8414, 0.8376], ["Al", 0.42, 0.1014, 0.6415], ["B", 0.8468, 0.565, 0.8539], ["O", 0.9923, 0.2128, 0.7109], ["Al", 0.3417, 0.7203, 0.7562], ["O", 0.2899, 0.2945, 0.6585], ["Al", 0.0831, 0.1482, 0.9404], ["B", 0.4389, 0.5361, 0.7294], ["N", 0.2814, 0.7367, 0.621], ["N", 0.4206, 0.7796, 0.8402], ["Al", 0.3717, 0.8868, 0.8647], ["N", 0.9906, 0.9875, 0.9594], ["O", 0.317, 0.6765, 0.7923], ["O", 0.9697, 0.3467, 0.8821], ["O", 0.7287, 0.8796, 0.8564]]}, "structure_after_r2scan": {"lattice_angstrom": [[9.567, 5.524, 0.0], [-9.567, 5.524, 0.0], [0.0, 0.0, 48.132]], "sites_fractional": [["Ga", 0.9723, 0.4805, 0.5815], ["Ga", 0.156, 0.8297, 0.5793], ["Ga", 0.9967, 0.9938, 0.5809], ["Ga", 0.1605, 0.3326, 0.5843], ["Ga", 0.3171, 0.6674, 0.586], ["Ga", 0.3282, 0.1595, 0.5837], ["Ga", 0.4826, 0.4918, 0.5874], ["Ga", 0.6587, 0.8267, 0.5813], ["Ga", 0.5, 0.0038, 0.5819], ["Ga", 0.6725, 0.3355, 0.5838], ["Ga", 0.8037, 0.6439, 0.584], ["Ga", 0.8332, 0.1689, 0.584], ["N", 0.147, 0.6551, 0.5703], ["N", 0.3269, 0.9928, 0.5687], ["N", 0.1622, 0.164, 0.5703], ["N", 0.3221, 0.5014, 0.5704], ["N", 0.4911, 0.8297, 0.571], ["N", 0.4968, 0.3303, 0.5721], ["N", 0.6484, 0.6568, 0.5695], ["N", 0.829, 0.9962, 0.5702], ["N", 0.6668, 0.1645, 0.5679], ["N", 0.8254, 0.5002, 0.5668], ["N", 0.9824, 0.821, 0.5696], ["N", 0.9964, 0.3298, 0.5691], ["Ga", 0.1645, 0.6639, 0.5293], ["Ga", 0.3337, 0.0002, 0.5286], ["Ga", 0.1669, 0.1674, 0.5294], ["Ga", 0.3324, 0.5007, 0.5301], ["Ga", 0.4981, 0.8325, 0.5297], ["Ga", 0.5006, 0.3342, 0.5305], ["Ga", 0.6638, 0.6643, 0.5293], ["Ga", 0.8325, 0.0002, 0.5292], ["Ga", 0.6675, 0.1672, 0.5286], ["Ga", 0.8327, 0.5004, 0.5277], ["Ga", 0.9962, 0.8307, 0.5288], ["Ga", 0.0, 0.3328, 0.5289], ["N", 0.0, 0.5, 0.5157], ["N", 0.1667, 0.8333, 0.5157], ["N", 0.0, 0.0, 0.5157], ["N", 0.1667, 0.3333, 0.5157], ["N", 0.3333, 0.6667, 0.5157], ["N", 0.3333, 0.1667, 0.5157], ["N", 0.5, 0.5, 0.5157], ["N", 0.6667, 0.8333, 0.5157], ["N", 0.5, 0.0, 0.5157], ["N", 0.6667, 0.3333, 0.5157], ["N", 0.8333, 0.6667, 0.5157], ["N", 0.8333, 0.1667, 0.5157], ["Ga", 0.0, 0.5, 0.475], ["Ga", 0.1667, 0.8333, 0.475], ["Ga", 0.0, 0.0, 0.475], ["Ga", 0.1667, 0.3333, 0.475], ["Ga", 0.3333, 0.6667, 0.475], ["Ga", 0.3333, 0.1667, 0.475], ["Ga", 0.5, 0.5, 0.475], ["Ga", 0.6667, 0.8333, 0.475], ["Ga", 0.5, 0.0, 0.475], ["Ga", 0.6667, 0.3333, 0.475], ["Ga", 0.8333, 0.6667, 0.475], ["Ga", 0.8333, 0.1667, 0.475], ["N", 0.1667, 0.6667, 0.4617], ["N", 0.3333, 1.0, 0.4617], ["N", 0.1667, 0.1667, 0.4617], ["N", 0.3333, 0.5, 0.4617], ["N", 0.5, 0.8333, 0.4617], ["N", 0.5, 0.3333, 0.4617], ["N", 0.6667, 0.6667, 0.4617], ["N", 0.8333, 1.0, 0.4617], ["N", 0.6667, 0.1667, 0.4617], ["N", 0.8333, 0.5, 0.4617], ["N", 0.0, 0.8333, 0.4617], ["N", 1.0, 0.3333, 0.4617], ["Ga", 0.1667, 0.6667, 0.4211], ["Ga", 0.3333, 1.0, 0.4211], ["Ga", 0.1667, 0.1667, 0.4211], ["Ga", 0.3333, 0.5, 0.4211], ["Ga", 0.5, 0.8333, 0.4211], ["Ga", 0.5, 0.3333, 0.4211], ["Ga", 0.6667, 0.6667, 0.4211], ["Ga", 0.8333, 1.0, 0.4211], ["Ga", 0.6667, 0.1667, 0.4211], ["Ga", 0.8333, 0.5, 0.4211], ["Ga", 0.0, 0.8333, 0.4211], ["Ga", 1.0, 0.3333, 0.4211], ["N", 0.0, 0.5, 0.4078], ["N", 0.1667, 0.8333, 0.4078], ["N", 0.0, 0.0, 0.4078], ["N", 0.1667, 0.3333, 0.4078], ["N", 0.3333, 0.6667, 0.4078], ["N", 0.3333, 0.1667, 0.4078], ["N", 0.5, 0.5, 0.4078], ["N", 0.6667, 0.8333, 0.4078], ["N", 0.5, 0.0, 0.4078], ["N", 0.6667, 0.3333, 0.4078], ["N", 0.8333, 0.6667, 0.4078], ["N", 0.8333, 0.1667, 0.4078], ["Ga", 0.0, 0.5, 0.3671], ["Ga", 0.1667, 0.8333, 0.3671], ["Ga", 0.0, 0.0, 0.3671], ["Ga", 0.1667, 0.3333, 0.3671], ["Ga", 0.3333, 0.6667, 0.3671], ["Ga", 0.3333, 0.1667, 0.3671], ["Ga", 0.5, 0.5, 0.3671], ["Ga", 0.6667, 0.8333, 0.3671], ["Ga", 0.5, 0.0, 0.3671], ["Ga", 0.6667, 0.3333, 0.3671], ["Ga", 0.8333, 0.6667, 0.3671], ["Ga", 0.8333, 0.1667, 0.3671], ["N", 0.1667, 0.6667, 0.3538], ["N", 0.3333, 1.0, 0.3538], ["N", 0.1667, 0.1667, 0.3538], ["N", 0.3333, 0.5, 0.3538], ["N", 0.5, 0.8333, 0.3538], ["N", 0.5, 0.3333, 0.3538], ["N", 0.6667, 0.6667, 0.3538], ["N", 0.8333, 1.0, 0.3538], ["N", 0.6667, 0.1667, 0.3538], ["N", 0.8333, 0.5, 0.3538], ["N", 0.0, 0.8333, 0.3538], ["N", 1.0, 0.3333, 0.3538], ["H", 0.3333, 1.0, 0.3326], ["H", 0.1667, 0.1667, 0.3326], ["H", 0.3333, 0.5, 0.3326], ["H", 0.5, 0.8333, 0.3326], ["H", 0.6667, 0.6667, 0.3326], ["H", 0.6667, 0.1667, 0.3326], ["H", 0.8333, 0.5, 0.3326], ["H", 0.0, 0.8333, 0.3326], ["H", 1.0, 0.3333, 0.3326], ["Ga", 0.0164, 0.5087, 0.0035], ["Ga", 0.1745, 0.8362, 0.9975], ["Ga", 0.0067, 0.0021, 0.9973], ["Ga", 0.1728, 0.3313, 0.002], ["Ga", 0.3465, 0.6717, 0.0035], ["Ga", 0.3421, 0.1689, 0.0011], ["Ga", 0.5171, 0.5069, 0.998], ["Ga", 0.6783, 0.843, 0.9991], ["Ga", 0.5028, 0.0099, 0.9989], ["Ga", 0.6734, 0.3368, 0.0003], ["Ga", 0.8413, 0.6747, 0.0006], ["Ga", 0.8414, 0.1787, 0.0004], ["N", 0.1798, 0.6751, 0.0152], ["N", 0.3356, 0.9998, 0.014], ["N", 0.1739, 0.1658, 0.0137], ["N", 0.3452, 0.5018, 0.012], ["N", 0.5116, 0.8434, 0.0128], ["N", 0.5093, 0.3396, 0.0132], ["N", 0.675, 0.6765, 0.0134], ["N", 0.8413, 0.0102, 0.0121], ["N", 0.6722, 0.1706, 0.0135], ["N", 0.8441, 0.5069, 0.0126], ["N", 0.0091, 0.8368, 0.0127], ["N", 0.0089, 0.3389, 0.0149], ["Ga", 0.1683, 0.6692, 0.0549], ["Ga", 0.3328, 0.999, 0.0539], ["Ga", 0.1671, 0.1651, 0.0538], ["Ga", 0.3353, 0.4996, 0.0537], ["Ga", 0.5029, 0.8364, 0.0537], ["Ga", 0.5009, 0.3342, 0.0538], ["Ga", 0.6673, 0.6681, 0.0538], ["Ga", 0.8346, 0.0014, 0.0532], ["Ga", 0.6669, 0.1666, 0.0539], ["Ga", 0.8343, 0.5011, 0.0539], ["Ga", 0.0022, 0.8345, 0.0532], ["Ga", 0.0006, 0.3333, 0.0549], ["N", 0.0, 0.5, 0.0673], ["N", 0.1667, 0.8333, 0.0673], ["N", 0.0, 0.0, 0.0673], ["N", 0.1667, 0.3333, 0.0673], ["N", 0.3333, 0.6667, 0.0673], ["N", 0.3333, 0.1667, 0.0673], ["N", 0.5, 0.5, 0.0673], ["N", 0.6667, 0.8333, 0.0673], ["N", 0.5, 0.0, 0.0673], ["N", 0.6667, 0.3333, 0.0673], ["N", 0.8333, 0.6667, 0.0673], ["N", 0.8333, 0.1667, 0.0673], ["Ga", 0.0, 0.5, 0.1079], ["Ga", 0.1667, 0.8333, 0.1079], ["Ga", 0.0, 0.0, 0.1079], ["Ga", 0.1667, 0.3333, 0.1079], ["Ga", 0.3333, 0.6667, 0.1079], ["Ga", 0.3333, 0.1667, 0.1079], ["Ga", 0.5, 0.5, 0.1079], ["Ga", 0.6667, 0.8333, 0.1079], ["Ga", 0.5, 0.0, 0.1079], ["Ga", 0.6667, 0.3333, 0.1079], ["Ga", 0.8333, 0.6667, 0.1079], ["Ga", 0.8333, 0.1667, 0.1079], ["N", 0.1667, 0.6667, 0.1212], ["N", 0.3333, 1.0, 0.1212], ["N", 0.1667, 0.1667, 0.1212], ["N", 0.3333, 0.5, 0.1212], ["N", 0.5, 0.8333, 0.1212], ["N", 0.5, 0.3333, 0.1212], ["N", 0.6667, 0.6667, 0.1212], ["N", 0.8333, 1.0, 0.1212], ["N", 0.6667, 0.1667, 0.1212], ["N", 0.8333, 0.5, 0.1212], ["N", 0.0, 0.8333, 0.1212], ["N", 1.0, 0.3333, 0.1212], ["Ga", 0.1667, 0.6667, 0.1619], ["Ga", 0.3333, 1.0, 0.1619], ["Ga", 0.1667, 0.1667, 0.1619], ["Ga", 0.3333, 0.5, 0.1619], ["Ga", 0.5, 0.8333, 0.1619], ["Ga", 0.5, 0.3333, 0.1619], ["Ga", 0.6667, 0.6667, 0.1619], ["Ga", 0.8333, 1.0, 0.1619], ["Ga", 0.6667, 0.1667, 0.1619], ["Ga", 0.8333, 0.5, 0.1619], ["Ga", 0.0, 0.8333, 0.1619], ["Ga", 1.0, 0.3333, 0.1619], ["N", 0.0, 0.5, 0.1752], ["N", 0.1667, 0.8333, 0.1752], ["N", 0.0, 0.0, 0.1752], ["N", 0.1667, 0.3333, 0.1752], ["N", 0.3333, 0.6667, 0.1752], ["N", 0.3333, 0.1667, 0.1752], ["N", 0.5, 0.5, 0.1752], ["N", 0.6667, 0.8333, 0.1752], ["N", 0.5, 0.0, 0.1752], ["N", 0.6667, 0.3333, 0.1752], ["N", 0.8333, 0.6667, 0.1752], ["N", 0.8333, 0.1667, 0.1752], ["Ga", 0.0, 0.5, 0.2158], ["Ga", 0.1667, 0.8333, 0.2158], ["Ga", 0.0, 0.0, 0.2158], ["Ga", 0.1667, 0.3333, 0.2158], ["Ga", 0.3333, 0.6667, 0.2158], ["Ga", 0.3333, 0.1667, 0.2158], ["Ga", 0.5, 0.5, 0.2158], ["Ga", 0.6667, 0.8333, 0.2158], ["Ga", 0.5, 0.0, 0.2158], ["Ga", 0.6667, 0.3333, 0.2158], ["Ga", 0.8333, 0.6667, 0.2158], ["Ga", 0.8333, 0.1667, 0.2158], ["N", 0.1667, 0.6667, 0.2291], ["N", 0.3333, 1.0, 0.2291], ["N", 0.1667, 0.1667, 0.2291], ["N", 0.3333, 0.5, 0.2291], ["N", 0.5, 0.8333, 0.2291], ["N", 0.5, 0.3333, 0.2291], ["N", 0.6667, 0.6667, 0.2291], ["N", 0.8333, 1.0, 0.2291], ["N", 0.6667, 0.1667, 0.2291], ["N", 0.8333, 0.5, 0.2291], ["N", 0.0, 0.8333, 0.2291], ["N", 1.0, 0.3333, 0.2291], ["H", 0.3333, 1.0, 0.2503], ["H", 0.1667, 0.1667, 0.2503], ["H", 0.3333, 0.5, 0.2503], ["H", 0.5, 0.8333, 0.2503], ["H", 0.6667, 0.6667, 0.2503], ["H", 0.6667, 0.1667, 0.2503], ["H", 0.8333, 0.5, 0.2503], ["H", 0.0, 0.8333, 0.2503], ["H", 1.0, 0.3333, 0.2503], ["B", 0.2894, 0.1461, 0.9147], ["Al", 0.023, 0.8219, 0.7818], ["O", 0.9952, 0.9264, 0.7587], ["O", 0.8026, 0.9629, 0.6689], ["O", 0.577, 0.3787, 0.7891], ["N", 0.7908, 0.3202, 0.7136], ["N", 0.5609, 0.0287, 0.8619], ["B", 0.978, 0.245, 0.8969], ["O", 0.1438, 0.8755, 0.7006], ["N", 0.8891, 0.6409, 0.7726], ["B", 0.7978, 0.3594, 0.8259], ["Al", 0.7724, 0.4803, 0.7923], ["B", 0.4083, 0.0783, 0.9498], ["B", 0.3839, 0.8112, 0.6432], ["B", 0.2853, 0.3778, 0.6366], ["O", 0.1361, 0.2949, 0.965], ["Al", 0.5194, 0.3402, 0.7537], ["B", 0.3605, 0.7238, 0.817], ["Al", 0.9968, 0.8982, 0.6897], ["O", 0.3879, 0.0005, 0.7092], ["O", 0.7242, 0.1349, 0.7507], ["O", 0.9064, 0.4309, 0.9325], ["N", 0.7671, 0.9177, 0.76], ["B", 0.6945, 0.5693, 0.9483], ["Al", 0.835, 0.9492, 0.8855], ["B", 0.8692, 0.3651, 0.8704], ["O", 0.9088, 0.6401, 0.7195], ["B", 0.6209, 0.1721, 0.854], ["O", 0.3458, 0.0504, 0.9217], ["O", 0.5695, 0.2121, 0.7406], ["O", 0.5683, 0.52, 0.961], ["B", 0.2085, 0.675, 0.9617], ["O", 0.3477, 0.7007, 0.9633], ["B", 0.9363, 0.6413, 0.6574], ["O", 0.1499, 0.0758, 0.9153], ["B", 0.2245, 0.1701, 0.6715], ["Al", 0.4988, 0.2285, 0.8111], ["O", 0.973, 0.9457, 0.8686], ["B", 0.8904, 0.9334, 0.7471], ["O", 0.3681, 0.159, 0.9638], ["B", 0.7103, 0.9946, 0.6805], ["B", 0.7004, 0.2283, 0.7341], ["O", 0.3119, 0.1212, 0.6201], ["B", 0.4001, 0.7106, 0.9061], ["O", 0.7671, 0.8165, 0.8061], ["N", 0.417, 0.493, 0.6249], ["B", 0.0467, 0.5072, 0.6641], ["O", 0.3504, 0.1515, 0.7615], ["O", 0.4689, 0.7679, 0.6531], ["O", 0.6701, 0.0873, 0.6665], ["Al", 0.6993, 0.1421, 0.7882], ["O", 0.4241, 0.4138, 0.7421], ["B", 0.837, 0.5991, 0.7462], ["B", 0.8138, 0.3421, 0.9523], ["B", 0.0134, 0.8541, 0.6334], ["N", 0.0687, 0.5341, 0.6924], ["Al", 0.8856, 0.5635, 0.9111], ["B", 0.0018, 0.1049, 0.7027], ["O", 0.8044, 0.3443, 0.6107], ["Al", 0.2851, 0.3953, 0.9079], ["O", 0.5463, 0.0708, 0.6179], ["N", 0.7758, 0.2671, 0.8501], ["N", 0.0428, 0.6128, 0.6451], ["O", 0.7117, 0.5408, 0.616], ["Al", 0.0436, 0.3731, 0.9462], ["Al", 0.8315, 0.974, 0.6337], ["O", 0.3187, 0.7825, 0.9027], ["O", 0.1088, 0.8222, 0.6194], ["O", 0.8702, 0.2593, 0.963], ["O", 0.7243, 0.5423, 0.923], ["O", 0.5891, 0.4268, 0.6901], ["O", 0.3054, 0.0984, 0.6753], ["O", 0.0169, 0.8772, 0.8175], ["N", 0.097, 0.2972, 0.9165], ["O", 0.1926, 0.707, 0.7418], ["Al", 0.2069, 0.8447, 0.9218], ["N", 0.0171, 0.7672, 0.9123], ["Al", 0.9563, 0.3449, 0.701], ["O", 0.6932, 0.9857, 0.8041], ["O", 0.9871, 0.3581, 0.6575], ["O", 0.5209, 0.0985, 0.7922], ["O", 0.8196, 0.6824, 0.962], ["O", 0.9765, 0.9468, 0.6216], ["Al", 0.0905, 0.6827, 0.7145], ["O", 0.3047, 0.1383, 0.811], ["O", 0.6491, 0.852, 0.9596], ["O", 0.8216, 0.5266, 0.6687], ["Al", 0.1989, 0.952, 0.8244], ["N", 0.6245, 0.9367, 0.704], ["O", 0.4966, 0.5794, 0.7052], ["O", 0.3867, 0.9271, 0.6578], ["N", 0.8718, 0.1568, 0.6242], ["O", 0.7814, 0.8399, 0.9182], ["O", 0.6808, 0.8185, 0.6201], ["B", 0.2778, 0.0739, 0.7842], ["O", 0.5371, 0.225, 0.8453], ["Al", 0.4282, 0.0353, 0.759], ["O", 0.6214, 0.6078, 0.6635], ["N", 0.7935, 0.3209, 0.7977], ["B", 0.7464, 0.9024, 0.7901], ["Al", 0.6437, 0.9498, 0.7404], ["B", 0.6592, 0.8218, 0.9303], ["Al", 0.7119, 0.1987, 0.6351], ["Al", 0.4927, 0.8624, 0.9486], ["O", 0.1109, 0.5323, 0.9665], ["O", 0.7019, 0.4878, 0.7401], ["Al", 0.5058, 0.9796, 0.6875], ["N", 0.8109, 0.4969, 0.8287], ["O", 0.4039, 0.619, 0.7452], ["N", 0.2132, 0.8923, 0.8592], ["N", 0.5372, 0.8004, 0.9166], ["O", 0.8705, 0.6989, 0.8582], ["B", 0.2764, 0.9907, 0.6955], ["O", 0.9186, 0.9646, 0.7164], ["Al", 0.613, 0.9237, 0.8407], ["O", 0.5939, 0.2731, 0.6471], ["N", 0.9529, 0.7806, 0.6584], ["N", 0.4844, 0.0133, 0.9594], ["B", 0.0055, 0.2786, 0.6348], ["Al", 0.9266, 0.8299, 0.938], ["B", 0.5627, 0.5363, 0.6883], ["Al", 0.6553, 0.4609, 0.6495], ["N", 0.1793, 0.7845, 0.9592], ["B", 0.149, 0.7212, 0.6292], ["N", 0.2226, 0.9261, 0.7851], ["N", 0.8791, 0.4974, 0.877], ["O", 0.3604, 0.2882, 0.9101], ["N", 0.0875, 0.0889, 0.6825], ["N", 0.1449, 0.3301, 0.6244], ["Al", 0.5404, 0.6686, 0.6401], ["O", 0.8795, 0.1088, 0.8994], ["O", 0.3418, 0.5691, 0.9033], ["Al", 0.0382, 0.8296, 0.8746], ["O", 0.7043, 0.3449, 0.9628], ["Al", 0.7555, 0.4626, 0.705], ["O", 0.4723, 0.8991, 0.7544], ["Al", 0.8605, 0.8364, 0.8373], ["Al", 0.4315, 0.1087, 0.6405], ["B", 0.8472, 0.5616, 0.8542], ["O", 0.9882, 0.2128, 0.7102], ["Al", 0.3353, 0.7173, 0.7572], ["O", 0.2922, 0.3007, 0.6597], ["Al", 0.0826, 0.1466, 0.9401], ["B", 0.4391, 0.5341, 0.7321], ["N", 0.284, 0.7437, 0.621], ["N", 0.4219, 0.7778, 0.841], ["Al", 0.3754, 0.8885, 0.8646], ["N", 0.9905, 0.986, 0.9595], ["O", 0.3063, 0.6777, 0.7936], ["O", 0.9726, 0.3459, 0.8826], ["O", 0.7296, 0.8773, 0.8563]]}, "definitions": "The barrier for holes is the channel's valence edge less the insulator's, and that for electrons is the insulator's conduction edge less the channel's. By our own rule, the glass's valence edge passes over one filled level for every 20 anions, which in oxides usually puts it 0.2 to 0.7 eV under the highest, and with nitrogen can put it further. Its conduction edge passes over up to as many empty levels that are spread over fewer than ten atoms.", "run_times": ["r²SCAN and HSE06 on the channel's crystal (4 atoms): 11 s on 16 vCPUs (Intel Xeon).", "melt, quench and vibrations of the glass with PET-MAD, 6 runs (134 atoms): 3,518 to 6,356 s each on 4 vCPUs (AMD EPYC).", "r²SCAN relaxation of the glass in the DFT code, 6 runs (134 atoms): 129 to 418 s each on 16 vCPUs (AMD EPYC, Intel Xeon).", "levels of the glass in the DFT code, once with HSE06 and twice with dielectric-dependent PBE0, 6 runs (134 atoms): 173 to 423 s each on 16 vCPUs (AMD EPYC, Intel Xeon).", "melt and quench of the insulator on the channel with PET-MAD, 10 runs (319 atoms): 717 to 1,908 s each on 16 vCPUs (AMD EPYC, Intel Xeon).", "r²SCAN relaxation of the stack in the DFT code, 10 runs (409 atoms): 470 to 1,843 s each on 16 vCPUs (AMD EPYC, Intel Xeon)."]}